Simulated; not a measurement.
{"material": "amorphous Mo₄₉Si₂₉Al₂₂", "nominal_atomic_percent": {"Al": 22.0, "Mo": 49.0, "Si": 29.0}, "how_its_cells_were_made": "The learned potential PET-MAD-S 1.6 cooled 6 melts of about 100 atoms (starting temperature 2200 to 2500 K) at 24 to 28 K/ps, with its pressure corrected to DFT's, to 45% of their starting temperature, and then to 300 K in a few ps. VASP, in r²SCAN at one k-point, without spin, then relaxed each glass's atoms and volume at 0 K. So fast a quench leaves more disorder than a real glass has, and the composition may really crystallise or unmix.", "cell": "Number 6 of 6. One cell's values scatter about the glass's.", "atoms_in_the_cell": {"Al": 22, "Mo": 49, "Si": 29}, "structure": {"method": "A learned potential's quench, relaxed in r²SCAN by VASP.", "cubic_cell_side_angstrom": 11.389, "positions_angstrom": {"Al": [[4.93, 4.95, 5.19], [3.17, 8.33, 7.58], [10.59, 6.01, 1.91], [11.11, 2.09, 0.58], [6.02, 0.01, 1.02], [2.12, 2.56, 1.71], [0.1, 4.41, 5.34], [9.09, 2.17, 10.27], [4.41, 10.44, 4.64], [0.81, 9.75, 10.58], [3.47, 1.78, 9.01], [9.69, 2.59, 5.8], [7.86, 8.38, 9.95], [3.94, 4.7, 0.33], [9.97, 6.7, 4.6], [5.62, 6.33, 10.12], [4.24, 11.21, 10.38], [0.58, 2.01, 8.92], [11.03, 10.09, 7.12], [6.32, 2.19, 2.34], [2.91, 6.51, 9.47], [6.64, 9.37, 6.09]], "Mo": [[0.73, 7.91, 8.66], [9.76, 6.34, 9.17], [6.95, 2.81, 5.14], [10.05, 7.72, 11.37], [9.05, 5.04, 6.69], [5.77, 8.38, 8.4], [4.42, 2.94, 6.82], [10.92, 1.63, 3.52], [0.48, 11.22, 1.83], [0.66, 4.78, 8.53], [5.35, 3.64, 9.48], [8.16, 10.63, 8.19], [10.48, 0.11, 10.12], [10.56, 4.45, 11.0], [6.16, 1.06, 9.16], [8.84, 3.61, 1.43], [2.24, 3.15, 4.35], [4.5, 2.15, 0.22], [2.35, 5.74, 6.52], [8.1, 6.78, 2.54], [1.9, 0.91, 10.96], [4.09, 7.74, 5.02], [4.96, 6.39, 2.91], [7.79, 2.28, 7.66], [6.76, 11.23, 3.69], [7.69, 9.3, 1.4], [6.42, 4.78, 0.82], [8.69, 9.0, 4.48], [1.37, 8.11, 1.01], [3.83, 0.67, 2.46], [0.77, 8.07, 5.42], [7.8, 4.37, 9.6], [10.55, 8.67, 2.69], [4.67, 10.69, 7.73], [2.09, 10.1, 5.93], [8.99, 0.09, 5.55], [0.52, 1.08, 6.14], [1.97, 10.92, 8.54], [4.81, 6.07, 7.57], [9.14, 8.14, 6.94], [9.22, 4.34, 3.88], [7.18, 6.57, 5.27], [1.92, 3.62, 10.61], [4.61, 9.19, 1.97], [3.36, 8.89, 10.37], [2.11, 9.52, 3.32], [8.65, 0.91, 1.17], [4.37, 3.78, 2.83], [1.85, 5.27, 1.67]], "Si": [[2.69, 10.32, 0.95], [1.79, 3.16, 6.83], [0.76, 6.26, 10.78], [3.04, 0.91, 6.59], [4.67, 1.85, 4.5], [11.14, 6.45, 6.92], [6.27, 7.3, 1.0], [1.84, 0.58, 4.02], [9.95, 10.09, 0.67], [5.75, 9.16, 10.9], [8.51, 1.84, 3.56], [6.57, 4.4, 7.14], [0.09, 3.88, 2.76], [7.85, 10.97, 10.59], [3.15, 4.3, 8.49], [2.79, 5.63, 4.02], [6.35, 8.52, 3.65], [3.58, 7.13, 0.82], [9.32, 10.9, 3.01], [7.44, 6.54, 8.0], [9.92, 3.62, 8.49], [6.81, 4.65, 3.31], [9.96, 1.0, 7.83], [1.17, 7.15, 3.23], [11.23, 10.43, 4.49], [8.52, 5.87, 0.12], [6.47, 0.53, 6.37], [10.03, 9.16, 9.23], [6.92, 2.46, 11.3]]}}, "density": {"method": "The volume that VASP's r²SCAN gave after the learned potential's quench.", "known_error": "Against 31 measured amorphous metals it was 3% high on average, and its root-mean-square error in a change was 9%.", "g_per_cm3": 6.87}, "resistivity": {"method": "Calculated by the Kubo–Greenwood formula, in r²SCAN without spin, by our plane-wave PAW DFT code, at 500 eV on a shifted 3×3×3 mesh. The formula's delta function is broadened to a half-width of 0.1 eV at 1/e of its height. The conductivity is averaged over the axes. The structure is VASP's relaxed one, with no thermal motion, so the temperature enters only by the Fermi function. Spin–orbit coupling, localisation beyond the cell, and a real sample's impurities, voids and surfaces are left out.", "known_error": "It narrowly missed our bar on 93 measured amorphous metals with under 40% of Mn, Fe and Co. It was about 10% low on average, and the root-mean-square error of the logarithm was 26% (32% among films), against 53% for one constant. By a split made afterwards, the 71 that are based on transition metals give 21% against 28%, with 83% of clearly different pairs in the right order, where our bar is 85%. All ten that measure over 300 µΩ cm came out at 0.4 to 0.7 of that. Only one of the 93 held nitrogen, and none was a boride or phosphide of an early transition metal.", "cautions": ["Some of these results are doubtful; see the notes after them."], "at_300_k_microohm_cm": 212.0, "at_other_broadenings_microohm_cm": {"0.05 eV": 228.0, "0.2 eV": 206.0, "0.4 eV": 187.0}, "notes_on_the_results": {"cautions": ["In this cell, the program found no broadening at which the conductivity is level at 300 K.", "The ten checked alloys that were calculated at over 200 µΩ cm came out at 0.5 to 1.4 of their measured values, and mostly too low."]}}, "density_of_states": {"method": "Our sums over the same levels, in r²SCAN without spin, by our plane-wave PAW DFT code, each broadened by exp(−x²/s²) with s = 0.15 eV, and counting both spins.", "known_error": "It wasn't checked against measurements. A measured Sommerfeld coefficient is larger than the bare one, by the electrons' coupling to vibrations and spins.", "at_the_fermi_level_per_ev_and_atom": 0.52}, "run_times": ["r²SCAN ground state and Kubo–Greenwood sums in our DFT code (100 atoms): 141 s on 16 vCPUs (AMD EPYC)."]}